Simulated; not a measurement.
{"series": "surface segregation, as the cover changes (dopant: P; crystal: Si; face: (110))", "what_changes": "the cover", "about": "These values are gathered from the members' own records, and the series may have further members that aren't given here. A pair of members is compared in the methods that have both. The methods disagree on it if two put it in opposite orders, each by more than any stated margin, and it's otherwise too close to tell if one is within that margin. Signs are counted likewise. A percentage is null where the mean size is within the margin. Agreement between methods doesn't show that they're right.", "quantities": [{"quantity": "the segregation energy from a deep layer to the lowest site in the outermost layer of the atoms that it replaces, with any cover left in place, in eV", "methods_and_checks": ["Plane-wave PAW DFT on slabs in the DFT code, with no zero-point terms. The structures were relaxed with r²SCAN+rVV10, and any other method is a single point on those. This sort of step missed our check against measurements. Against 6 measured segregation enthalpies on Si(001) and Ge(001), r²SCAN+rVV10 was off by 0.29 eV on average (53% of their mean size), and too low in 4. On the same structures the error was 0.30 eV (53%) in HSE06-D3(BJ), 0.26 eV (47%) in rev-vdW-DF2, 0.28 eV (51%) in RPBE. Of 9 differences over 0.3 eV between those cases, r²SCAN+rVV10 had the right sign in 8, and was off by 0.39 eV (72%) on average. The references are all one laboratory's, from growth that may not have reached equilibrium, and no compound was checked. RPBE has no dispersion term, so can put a state that dispersion binds, as it does a large adsorbed molecule, far too high. The methods' agreement is therefore also counted without it. "], "members": [{"member": "Cl", "note": "The program warned of one of its states in HSE06-D3(BJ).", "r²SCAN+rVV10": 0.31, "HSE06-D3(BJ)": 0.42, "rev-vdW-DF2": 0.27, "RPBE": 0.21}, {"member": "H", "note": "The program warned of one of its states in HSE06-D3(BJ).", "r²SCAN+rVV10": 0.17, "HSE06-D3(BJ)": 0.15, "rev-vdW-DF2": 0.19, "RPBE": 0.16}], "agreement": {"margin": 0.03, "all methods but RPBE": {"on_each_member's_sign": {"agree": 2, "disagree": 0}, "on_each_pair's_order": {"agree": 1, "disagree": 0}}, "all methods": {"on_each_member's_sign": {"agree": 2, "disagree": 0}, "on_each_pair's_order": {"agree": 1, "disagree": 0}}, "HSE06-D3(BJ) against r²SCAN+rVV10": {"on_each_member's_sign": {"agree": 2, "disagree": 0}, "on_each_pair's_order": {"agree": 1, "disagree": 0}, "mean_difference": 0.045, "mean_absolute_difference_as_percent_of_the_mean_size": 27.1, "mean_absolute_difference_in_changes_between_members_as_percent_of_their_mean_size": 92.9}, "rev-vdW-DF2 against r²SCAN+rVV10": {"on_each_member's_sign": {"agree": 2, "disagree": 0}, "on_each_pair's_order": {"agree": 1, "disagree": 0}, "mean_difference": -0.01, "mean_absolute_difference_as_percent_of_the_mean_size": 12.5, "mean_absolute_difference_in_changes_between_members_as_percent_of_their_mean_size": 42.9}, "RPBE against r²SCAN+rVV10": {"on_each_member's_sign": {"agree": 2, "disagree": 0}, "on_each_pair's_order": {"agree": 1, "disagree": 0}, "mean_difference": -0.055, "mean_absolute_difference_as_percent_of_the_mean_size": 22.9, "mean_absolute_difference_in_changes_between_members_as_percent_of_their_mean_size": 64.3}}}, {"quantity": "the segregation energy from a deep layer to the lowest site in the second outermost layer of the atoms that it replaces, with any cover left in place, in eV", "methods_and_checks": ["Plane-wave PAW DFT on slabs in the DFT code, with no zero-point terms. The structures were relaxed with r²SCAN+rVV10, and any other method is a single point on those. This sort of step missed our check against measurements. Against 6 measured segregation enthalpies on Si(001) and Ge(001), r²SCAN+rVV10 was off by 0.29 eV on average (53% of their mean size), and too low in 4. On the same structures the error was 0.30 eV (53%) in HSE06-D3(BJ), 0.26 eV (47%) in rev-vdW-DF2, 0.28 eV (51%) in RPBE. Of 9 differences over 0.3 eV between those cases, r²SCAN+rVV10 had the right sign in 8, and was off by 0.39 eV (72%) on average. The references are all one laboratory's, from growth that may not have reached equilibrium, and no compound was checked. RPBE has no dispersion term, so can put a state that dispersion binds, as it does a large adsorbed molecule, far too high. The methods' agreement is therefore also counted without it. "], "members": [{"member": "Cl", "note": "The program warned of one of its states in HSE06-D3(BJ).", "r²SCAN+rVV10": -0.1, "HSE06-D3(BJ)": -0.05, "rev-vdW-DF2": -0.1, "RPBE": -0.04}, {"member": "H", "note": "The program warned of one of its states in HSE06-D3(BJ).", "r²SCAN+rVV10": 0.05, "HSE06-D3(BJ)": 0.05, "rev-vdW-DF2": 0.05, "RPBE": 0.06}], "agreement": {"margin": 0.03, "all methods but RPBE": {"on_each_member's_sign": {"agree": 2, "disagree": 0}, "on_each_pair's_order": {"agree": 1, "disagree": 0}}, "all methods": {"on_each_member's_sign": {"agree": 2, "disagree": 0}, "on_each_pair's_order": {"agree": 1, "disagree": 0}}, "HSE06-D3(BJ) against r²SCAN+rVV10": {"on_each_member's_sign": {"agree": 2, "disagree": 0}, "on_each_pair's_order": {"agree": 1, "disagree": 0}, "mean_difference": 0.025, "mean_absolute_difference_as_percent_of_the_mean_size": 33.3, "mean_absolute_difference_in_changes_between_members_as_percent_of_their_mean_size": 33.3}, "rev-vdW-DF2 against r²SCAN+rVV10": {"on_each_member's_sign": {"agree": 2, "disagree": 0}, "on_each_pair's_order": {"agree": 1, "disagree": 0}, "mean_difference": 0.0, "mean_absolute_difference_as_percent_of_the_mean_size": 0.0, "mean_absolute_difference_in_changes_between_members_as_percent_of_their_mean_size": 0.0}, "RPBE against r²SCAN+rVV10": {"on_each_member's_sign": {"agree": 2, "disagree": 0}, "on_each_pair's_order": {"agree": 1, "disagree": 0}, "mean_difference": 0.035, "mean_absolute_difference_as_percent_of_the_mean_size": 46.7, "mean_absolute_difference_in_changes_between_members_as_percent_of_their_mean_size": 33.3}}}, {"quantity": "the segregation energy from a deep layer to a bare top site, whose covering atom goes to the gas as half a molecule, in eV", "methods_and_checks": ["Plane-wave PAW DFT on slabs in the DFT code, with no zero-point terms. The structures were relaxed with r²SCAN+rVV10, and any other method is a single point on those. This sort of step missed our check against measurements. Against 6 measured segregation enthalpies on Si(001) and Ge(001), r²SCAN+rVV10 was off by 0.29 eV on average (53% of their mean size), and too low in 4. On the same structures the error was 0.30 eV (53%) in HSE06-D3(BJ), 0.26 eV (47%) in rev-vdW-DF2, 0.28 eV (51%) in RPBE. Of 9 differences over 0.3 eV between those cases, r²SCAN+rVV10 had the right sign in 8, and was off by 0.39 eV (72%) on average. The references are all one laboratory's, from growth that may not have reached equilibrium, and no compound was checked. RPBE has no dispersion term, so can put a state that dispersion binds, as it does a large adsorbed molecule, far too high. The methods' agreement is therefore also counted without it. "], "members": [{"member": "Cl", "note": "The program warned of one of its states in HSE06-D3(BJ).", "r²SCAN+rVV10": 0.25, "HSE06-D3(BJ)": 0.21, "rev-vdW-DF2": 0.14, "RPBE": -0.46}, {"member": "H", "note": "The program warned of one of its states in HSE06-D3(BJ).", "r²SCAN+rVV10": -0.87, "HSE06-D3(BJ)": -0.91, "rev-vdW-DF2": -0.83, "RPBE": -1.0}], "agreement": {"margin": 0.03, "all methods but RPBE": {"on_each_member's_sign": {"agree": 2, "disagree": 0}, "on_each_pair's_order": {"agree": 1, "disagree": 0}}, "all methods": {"on_each_member's_sign": {"agree": 1, "disagree": 1}, "on_each_pair's_order": {"agree": 1, "disagree": 0}}, "HSE06-D3(BJ) against r²SCAN+rVV10": {"on_each_member's_sign": {"agree": 2, "disagree": 0}, "on_each_pair's_order": {"agree": 1, "disagree": 0}, "mean_difference": -0.04, "mean_absolute_difference_as_percent_of_the_mean_size": 7.1, "mean_absolute_difference_in_changes_between_members_as_percent_of_their_mean_size": 0.0}, "rev-vdW-DF2 against r²SCAN+rVV10": {"on_each_member's_sign": {"agree": 2, "disagree": 0}, "on_each_pair's_order": {"agree": 1, "disagree": 0}, "mean_difference": -0.035, "mean_absolute_difference_as_percent_of_the_mean_size": 13.4, "mean_absolute_difference_in_changes_between_members_as_percent_of_their_mean_size": 13.4}, "RPBE against r²SCAN+rVV10": {"on_each_member's_sign": {"agree": 1, "disagree": 1}, "on_each_pair's_order": {"agree": 1, "disagree": 0}, "mean_difference": -0.42, "mean_absolute_difference_as_percent_of_the_mean_size": 75.0, "mean_absolute_difference_in_changes_between_members_as_percent_of_their_mean_size": 51.8}}}]}